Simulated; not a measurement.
{"step": "CH2C(O)CHCC* → CH2CCHCC* + O*", "face": "NiAl(100)", "about": "Part of a network of reactions for the thermal atomic layer deposition of NiAl on itself. The slab was cut from the crystal at rev-vdW-DF2's lattice (a = 2.881 Å), and is 8.6 Å thick, with its lowest 57% of atoms held and Al outermost. In rev-vdW-DF2 its surface energy is 26% above that of the lowest face that was tried, (110), at chemical potentials midway between those of the film's equilibria with its two neighbouring solids. In rev-vdW-DF2's tests of this slab with Cl, CO and an adatom, a finer k-mesh than the energies' moved an energy of adsorption by up to 0.02 eV (1.4%), a wider cell (where the site was the same) by 0.007 eV (0.4%), and more held layers by 0.03 eV (1.9%), where the percentages are of those energies' mean size.", "method": "Plane-wave PAW DFT in our DFT code. rev-vdW-DF2 made the structures and vibrations, from starts that learned potentials proposed, and r²SCAN+rVV10, optB88-vdW and RPBE are single points on those structures. optB88-vdW is close kin to rev-vdW-DF2, so their agreement shows little, and RPBE has no dispersion, so it binds large fragments too weakly. A star marks what is adsorbed. Each fragment is alone in its cell on a clean face, where a film that grows is crowded and rough. Energies are electronic, with no zero-point energy unless they say so. The slab is Al48Ni36, with its lowest 48 atoms held, in a cell of 1.00 nm² by 25 Å, with a dipole correction. Its k-mesh is 2×2 shifted for structures and 3×3 shifted for energies, which are extrapolated from a Gaussian smearing of 0.2 eV. Each energy had a search for lower electronic states. rev-vdW-DF2's also tested for a magnet, and the other methods have spin only where it found one. Wavenumbers are with the slab held still, so by the reduced mass the stretch of a bond to one of its atoms is too low, by up to about half where that atom is much the lighter. Reactants and products are each at their lowest found, and apart, from runs that aren't among those timed here. Atoms count as bonded within 1.22 times the sum of their covalent radii plus 0.1 Å, and hollows of different stacking aren't told apart.", "search": "The learned potential PET-MAD began 18 scans and 40 guesses with the bonds half made, and refined the lowest, which it also tried at 24 other places. Another learned potential climbed from 32 copies of the lowest tops. DFT tried 2 of the lowest paths, and a lower one may exist. Moves between sites and conformers are taken to be faster than the step. One calculator jumped between all these structures, which is the likely cause of any warning on its trajectory's energy.", "known_errors": ["Against 15 barriers of small molecules on Ru, Rh, Ir and NiAl, derived from measurements (three are those of functionals that match molecular beams, one of them RPBE), the mean absolute error was 0.41 eV (46% of the mean size) in rev-vdW-DF2, 0.50 (55%) in r²SCAN+rVV10, 0.35 (39%) in optB88-vdW and 0.16 (18%) in RPBE. On average rev-vdW-DF2 put the 7 from the gas 0.56 eV (77%) too low, the 5 splittings on the surface 0.29 eV (31%) too low and the 3 recombinations 0.28 eV (22%) too high. In rev-vdW-DF2, 29 differences between them of over 0.2 eV (0.87 on average) were 58% off, and 86% had the right sign. So rev-vdW-DF2 missed our pass mark (0.2 eV and 25%, with differences under 50% off and 85% right in sign). RPBE met it. Trends between faces are barely tested. No measured case had a halogen, a precursor or a large ligand, or was on Mo or a silicide.", "A random 162 steps were searched again on PET-MAD alone, about three times as hard and from another seed. In rev-vdW-DF2 its top was over 0.1 eV lower (about 14% of a typical barrier) in 24, and that much higher in 11. Only 10 of the lower ones were converged saddles that lead to the products, and those were at most 0.5 eV lower.", "As a test of the program alone, VASP made r²SCAN+rVV10 single points on the same structures for 1099 steps of smaller fragments without spin. Its barriers differed from our DFT code's by a mean 0.004 eV (0.6% of their mean size), and by at most 0.03."], "outcome": "In DFT a rough band between a minimum of the reactants and one of the products showed no saddle above both, so the top is the highest minimum on it.", "top_above_the_reactants_eV": {"rev-vdW-DF2": 0.82, "r²SCAN+rVV10": 0.97, "optB88-vdW": 0.7, "RPBE": 0.72, "range": "0.27 eV, 34% of their mean size (0.27 eV without RPBE)"}, "reaction_energy_eV": {"rev-vdW-DF2": -0.19, "r²SCAN+rVV10": -0.13, "optB88-vdW": -0.31, "RPBE": -0.23, "range": "0.18 eV, 84% of their mean size (0.18 eV without RPBE)", "signs": "agree"}, "rates": {"about": "By transition-state theory, at kT/h over the highest in free energy of the top and the two sides, with no tunnelling, diffusion or count of equivalent paths. Where two fragments meet, a constant is per site, and is to be multiplied by both coverages. The adsorbate's atoms vibrate harmonically on a rigid slab, with imaginary modes and those under 50 cm⁻¹ raised to that, which understates the entropy of what is loosely bound.", "°C": [200, 300, 400], "forward": {"rev-vdW-DF2_zero_point_change_to_the_top_eV": -0.06, "rev-vdW-DF2_prefactor_over_the_top_at_300_°C_per_s": "2.3e+13", "log10_rate_constant_per_s": {"rev-vdW-DF2": [5.1, 6.6, 7.8], "r²SCAN+rVV10": [3.5, 5.3, 6.6], "optB88-vdW": [6.3, 7.7, 8.6], "RPBE": [6.2, 7.5, 8.5], "range": [2.8, 2.4, 2.0], "range_without_RPBE": [2.8, 2.4, 2.0]}}, "backward": {"rev-vdW-DF2_zero_point_change_to_the_top_eV": 0.02, "rev-vdW-DF2_prefactor_over_the_top_at_300_°C_per_s": "1.3e+13", "log10_rate_constant_per_s": {"rev-vdW-DF2": [2.1, 4.1, 5.5], "r²SCAN+rVV10": [1.1, 3.3, 4.8], "optB88-vdW": [2.1, 4.1, 5.5], "RPBE": [2.7, 4.6, 6.0], "range": [1.6, 1.3, 1.2], "range_without_RPBE": [1.0, 0.8, 0.7]}}}, "in_rev-vdW-DF2": {"apart": {"CH2C(O)CHCC*": "C to 2 Al (×2); C to 1 Al (×2); O to 1 Al", "CH2CCHCC*": "C to 2 Al (×3); C to 1 Al (×2)", "O*": "O to 2 Al"}, "along_the_path": {"before": {"eV_against_the_top_on_the_structures_mesh": 0.0, "parting_C5–O9_Å": 1.59, "bonded": "C to 2 Al; C to 1 Al (×2); O to 2 Al"}, "top": {"eV_against_the_top_on_the_structures_mesh": 0.0, "parting_C5–O9_Å": 1.59, "bonded": "C to 2 Al; C to 1 Al (×2); O to 2 Al"}, "after": {"eV_against_the_top_on_the_structures_mesh": -0.65, "parting_C5–O9_Å": 3.0, "bonded": "C to 2 Al; C to 1 Al (×2); O to 2 Al"}}, "at_the_top": {"bonds_to_the_slab_Å": {"C1–Al(s)": [2.01, 2.02], "C5–Al(s)": [2.1], "C6–Al(s)": [2.04], "O9–Al(s)": [1.85, 1.91]}, "own_bonds_Å": {"C1–C2": 1.3, "C2–C3": 1.34, "C3–H4": 1.09, "C3–C5": 1.49, "C5–C6": 1.51, "C6–H7": 1.11, "C6–H8": 1.1, "C5–O9": 1.59}, "bader_charge_e": -3.71, "bader_charges_e": {"C1": -1.13, "C2": -0.37, "C3": 0.04, "H4": 0.04, "C5": -0.28, "C6": -0.62, "H7": -0.0, "H8": 0.0, "O9": -1.39}, "work_function_eV": {"clean": 4.22, "with_it": 4.4}, "largest_move_of_a_slab_atom_Å": 0.27, "wavenumbers_cm-1": "156 172 211 276 304 326 378 387 418 464 519 546 559 581 648 705 926 1017 1061 1107 1113 1298 1365 1820 2897 2967 3041", "structure_Å": "C1 0.00 0.00 1.51; C2 -0.79 0.65 2.30; C3 -1.74 1.48 2.75; H4 -1.98 1.64 3.81; C5 -2.52 2.18 1.68; C6 -3.22 3.49 1.98; H7 -4.08 3.34 2.65; H8 -2.52 4.18 2.47; O9 -3.68 1.19 1.23; Al(s) -0.39 -1.41 0.12; Al(s) 1.19 0.88 0.13; Al(s) -1.31 2.52 -0.01; Al(s) -3.64 4.23 0.13; Al(s) -5.07 1.71 0.02; Al(s) -2.86 0.19 -0.09"}}, "notes": ["Another path has a saddle in rev-vdW-DF2, at +0.56 eV from this top."], "run_times": ["a search for a fragment's poses with the learned potential PET-MAD (93 atoms): 464 s on 16 vCPUs (AMD EPYC).", "a search for a step's saddles with the learned potential PET-MAD (93 atoms): 771 s on 16 vCPUs (Intel Xeon).", "rev-vdW-DF2 search for a saddle and its ends in our DFT code, with the learned potential PET-MAD choosing the steps (93 atoms): 1,855 s on 16 vCPUs (Intel Xeon).", "rev-vdW-DF2 relaxation of a slab in our DFT code (84 atoms): 53 s on 16 vCPUs (Intel Xeon).", "rev-vdW-DF2 single point on a slab in our DFT code, with a search for lower electronic states, 3 runs (84 to 93 atoms): 25 to 516 s each on 16 vCPUs (AMD EPYC, Intel Xeon).", "r²SCAN+rVV10 single point on a slab in our DFT code, with a search for lower electronic states, 2 runs (84 to 93 atoms): 88 to 214 s each on 16 vCPUs (AMD EPYC, Intel Xeon).", "optB88-vdW single point on a slab in our DFT code, with a search for lower electronic states, 2 runs (84 to 93 atoms): 37 to 42 s each on 16 vCPUs (AMD EPYC).", "RPBE single point on a slab in our DFT code, with a search for lower electronic states, 2 runs (84 to 93 atoms): 49 to 58 s each on 16 vCPUs (Intel Xeon).", "searches for saddles and their ends with a learned potential, and not DFT (93 atoms): 15 s on one shared H100.", "rev-vdW-DF2 force constants of an adsorbate by finite differences in our DFT code, 2 runs (93 atoms): 357 to 1,156 s each on 16 vCPUs (Intel Xeon)."]}